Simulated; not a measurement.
{"step": "TaF5* → TaF4* + F*", "face": "Al₃Ta(110)", "about": "Part of a network of reactions for the thermal atomic layer deposition of Al3Ta on itself. The slab was cut from the crystal at rev-vdW-DF2's lattice (a = 3.846, c = 8.550 Å), and is 8.1 Å thick, with its lowest 57% of atoms held and Al outermost. In rev-vdW-DF2 it had the lowest surface energy of 23 endings of 9 low-index faces that aren't polar, each in its smallest cell, at chemical potentials midway between those of the film's equilibria with its two neighbouring solids. In rev-vdW-DF2's tests of this slab with Cl, CO and an adatom, a finer k-mesh than the energies' moved an energy of adsorption by up to 0.01 eV (0.7%), a wider cell (where the site was the same) by 0.01 eV (0.6%), and more held layers by 0.04 eV (2.3%), where the percentages are of those energies' mean size.", "method": "Plane-wave PAW DFT in our DFT code. rev-vdW-DF2 made the structures and vibrations, from starts that learned potentials proposed, and r²SCAN+rVV10, optB88-vdW and RPBE are single points on those structures. optB88-vdW is close kin to rev-vdW-DF2, so their agreement shows little, and RPBE has no dispersion, so it binds large fragments too weakly. A star marks what is adsorbed. Each fragment is alone in its cell on a clean face, where a film that grows is crowded and rough. Energies are electronic, with no zero-point energy unless they say so. The slab is Al66Ta18, with its lowest 48 atoms held, in a cell of 1.40 nm² by 25 Å, with a dipole correction. Its k-mesh is 2×2 shifted for structures and 3×3 for energies, which are extrapolated from a Gaussian smearing of 0.2 eV. Each energy had a search for lower electronic states. rev-vdW-DF2's also tested for a magnet, and the other methods have spin only where it found one. Wavenumbers are with the slab held still, so by the reduced mass the stretch of a bond to one of its atoms is too low, by up to about half where that atom is much the lighter. Reactants and products are each at their lowest found, and apart, from runs that aren't among those timed here. For a metal complex that any cycle doses, a whole silane, H2, O2, O3 and N2O, that is only among the forms in which it lands from the gas. Free molecules and solids were relaxed in rev-vdW-DF2 too, in cells and meshes of their own, and each method has one cutoff for them and the slab. Atoms count as bonded within 1.22 times the sum of their covalent radii plus 0.1 Å, and hollows of different stacking aren't told apart.", "search": "The learned potential PET-MAD began 18 scans and 40 guesses with the bonds half made, and refined the lowest, which it also tried at 24 other places. Another learned potential climbed from 32 copies of the lowest tops. DFT tried 1 of the lowest paths, and a lower one may exist. Moves between sites and conformers are taken to be faster than the step. One calculator jumped between all these structures, which is the likely cause of any warning on its trajectory's energy.", "known_errors": ["Against 15 barriers of small molecules on Ru, Rh, Ir and NiAl, derived from measurements (three are those of functionals that match molecular beams, one of them RPBE), the mean absolute error was 0.41 eV (46% of the mean size) in rev-vdW-DF2, 0.50 (55%) in r²SCAN+rVV10, 0.35 (39%) in optB88-vdW and 0.16 (18%) in RPBE. On average rev-vdW-DF2 put the 7 from the gas 0.56 eV (77%) too low, the 5 splittings on the surface 0.29 eV (31%) too low and the 3 recombinations 0.28 eV (22%) too high. In rev-vdW-DF2, 29 differences between them of over 0.2 eV (0.87 on average) were 58% off, and 86% had the right sign. So rev-vdW-DF2 missed our pass mark (0.2 eV and 25%, with differences under 50% off and 85% right in sign). RPBE met it. Trends between faces are barely tested. No measured case had a halogen, a precursor or a large ligand, or was on Mo or a silicide.", "In all 26 whole reactions that were checked against tabulated enthalpies (of metal halides, carbonyls and RuO₄), all four methods put the way from the gaseous precursor to the film too far uphill, by a mean 1.6 to 1.9 eV a molecule (47% to 57% of the mean size). Their spread doesn't show this error, and how it's shared among the steps is unknown.", "A random 162 steps were searched again on PET-MAD alone, about three times as hard and from another seed. In rev-vdW-DF2 its top was over 0.1 eV lower (about 14% of a typical barrier) in 24, and that much higher in 11. Only 10 of the lower ones were converged saddles that lead to the products, and those were at most 0.5 eV lower.", "As a test of the program alone, VASP made r²SCAN+rVV10 single points on the same structures for 1099 steps of smaller fragments without spin. Its barriers differed from our DFT code's by a mean 0.004 eV (0.6% of their mean size), and by at most 0.03."], "outcome": "The top is a saddle that was converged on DFT's forces, with a negative curvature along its mode. DFT relaxations from its two sides gave the structures before and after it. Those could stop at 0.05 eV/Å, so either may be a shelf and no true minimum.", "top_above_the_reactants_eV": {"rev-vdW-DF2": 0.11, "r²SCAN+rVV10": 0.14, "optB88-vdW": 0.12, "RPBE": 0.07, "range": "0.07 eV, 64% of their mean size (0.03 eV without RPBE)"}, "top_above_the_free_molecule_eV": {"rev-vdW-DF2": -2.1, "r²SCAN+rVV10": -2.43, "optB88-vdW": -2.22, "RPBE": -0.81, "range": "1.62 eV, 86% of their mean size (0.33 eV without RPBE)", "signs": "agree"}, "reaction_energy_eV": {"rev-vdW-DF2": -0.12, "r²SCAN+rVV10": -0.01, "optB88-vdW": -0.1, "RPBE": -0.25, "range": "0.24 eV, 200% of their mean size (0.11 eV without RPBE)", "signs": "too near zero to tell"}, "rates": {"about": "By transition-state theory, at kT/h over the highest in free energy of the top and the two sides, with no tunnelling, diffusion or count of equivalent paths. Where two fragments meet, a constant is per site, and is to be multiplied by both coverages. The adsorbate's atoms vibrate harmonically on a rigid slab, with imaginary modes and those under 50 cm⁻¹ raised to that, which understates the entropy of what is loosely bound.", "°C": [200, 300, 400], "forward": {"rev-vdW-DF2_zero_point_change_to_the_top_eV": -0.02, "rev-vdW-DF2_prefactor_over_the_top_at_300_°C_per_s": "6.1e+12", "log10_rate_constant_per_s": {"rev-vdW-DF2": [11.8, 12.0, 12.1], "r²SCAN+rVV10": [11.4, 11.7, 11.9], "optB88-vdW": [11.7, 11.9, 12.1], "RPBE": [12.2, 12.3, 12.4], "range": [0.8, 0.6, 0.5], "range_without_RPBE": [0.4, 0.3, 0.2]}}, "backward": {"rev-vdW-DF2_zero_point_change_to_the_top_eV": 0.02, "rev-vdW-DF2_prefactor_over_the_top_at_300_°C_per_s": "1.5e+12", "log10_rate_constant_per_s": {"rev-vdW-DF2": [9.5, 9.9, 10.2], "r²SCAN+rVV10": [10.4, 10.7, 10.9], "optB88-vdW": [9.6, 10.0, 10.3], "RPBE": [8.5, 9.1, 9.5], "range": [1.9, 1.6, 1.4], "range_without_RPBE": [0.9, 0.8, 0.7]}}, "from_the_gas": {"about": "Of an ideal gas that is trapped at every collision, and then either leaves or takes this step, on 15 sites a nm².", "collisions_per_site_and_s_at_10_Pa": [4900.0, 4400.0, 4100.0], "log10_chance_per_collision": {"rev-vdW-DF2": [0.0, 0.0, 0.0], "r²SCAN+rVV10": [0.0, 0.0, 0.0], "optB88-vdW": [0.0, 0.0, 0.0], "RPBE": [0.0, 0.0, -0.1], "range": [0.0, 0.0, 0.1], "range_without_RPBE": [0.0, 0.0, 0.0]}}}, "in_rev-vdW-DF2": {"apart": {"TaF5*": "Ta to 4 Al and 1 Ta; F to 1 Al (×4)", "TaF4*": "Ta to 4 Al and 1 Ta; F to 1 Al (×4)", "F*": "F to 2 Al"}, "along_the_path": {"before": {"eV_against_the_top_on_the_structures_mesh": -0.11, "parting_Ta1–F3_Å": 2.19, "bonded": "Ta to 4 Al and 1 Ta; F to 1 Al (×4)"}, "top": {"eV_against_the_top_on_the_structures_mesh": 0.0, "parting_Ta1–F3_Å": 2.45, "bonded": "Ta to 4 Al and 1 Ta; F to 2 Al; F to 1 Al (×3)"}, "after": {"eV_against_the_top_on_the_structures_mesh": -0.14, "parting_Ta1–F3_Å": 2.97, "bonded": "Ta to 4 Al and 1 Ta; F to 2 Al; F to 1 Al (×2)"}}, "at_the_top": {"bonds_to_the_slab_Å": {"Ta1–Ta(s)": [2.7], "Ta1–Al(s)": [2.98, 2.98, 2.99, 3.08], "F3–Al(s)": [1.82, 2.27], "F4–Al(s)": [1.91], "F5–Al(s)": [1.83], "F6–Al(s)": [2.1]}, "own_bonds_Å": {"Ta1–F2": 1.9, "Ta1–F3": 2.45, "Ta1–F4": 2.06, "Ta1–F5": 2.13, "Ta1–F6": 2.0}, "bader_charge_e": -2.33, "bader_charges_e": {"Ta1": 1.71, "F2": -0.67, "F3": -0.92, "F4": -0.83, "F5": -0.85, "F6": -0.78}, "work_function_eV": {"clean": 4.01, "with_it": 4.26}, "d_band_centre_of_the_bonded_atoms_when_clean_eV": 0.47, "largest_move_of_a_slab_atom_Å": 0.15, "wavenumbers_cm-1": "73i 70 81 101 118 145 183 186 260 266 310 321 359 404 429 430 487 595", "structure_Å": "Ta1 0.00 0.00 1.53; F2 1.65 0.51 2.32; F3 0.34 2.43 1.48; F4 -1.38 -1.49 1.85; F5 1.04 -1.83 1.82; F6 -1.61 1.11 1.94; Ta(s) -0.01 0.03 -1.17; Al(s) 1.40 -2.19 0.06; Al(s) -1.47 2.17 0.13; Al(s) -1.49 -2.13 0.05; Al(s) 1.43 2.28 0.03"}}, "run_times": ["a search for a fragment's poses with the learned potential PET-MAD (90 atoms): 678 s on 16 vCPUs (AMD EPYC).", "a search for a step's saddles with the learned potential PET-MAD (90 atoms): 815 s on 16 vCPUs (Intel Xeon).", "rev-vdW-DF2 search for a saddle and its ends in our DFT code, with the learned potential PET-MAD choosing the steps (90 atoms): 1,829 s on 16 vCPUs (Intel Xeon).", "rev-vdW-DF2 relaxation of a slab in our DFT code (84 atoms): 35 s on 16 vCPUs (AMD EPYC).", "rev-vdW-DF2 single point on a slab in our DFT code, with a search for lower electronic states, 3 runs (84 to 90 atoms): 18 to 304 s each on 16 vCPUs (AMD EPYC, Intel Xeon).", "r²SCAN+rVV10 single point on a slab in our DFT code, with a search for lower electronic states, 2 runs (84 to 90 atoms): 126 to 287 s each on 16 vCPUs (AMD EPYC, Intel Xeon).", "optB88-vdW single point on a slab in our DFT code, with a search for lower electronic states, 2 runs (84 to 90 atoms): 29 to 47 s each on 16 vCPUs (AMD EPYC).", "RPBE single point on a slab in our DFT code, with a search for lower electronic states, 2 runs (84 to 90 atoms): 28 to 137 s each on 16 vCPUs (AMD EPYC, Intel Xeon).", "searches for saddles and their ends with a learned potential, and not DFT (90 atoms): 6 s on one shared H100.", "rev-vdW-DF2 force constants of an adsorbate by finite differences in our DFT code (90 atoms): 924 s on 16 vCPUs (Intel Xeon)."]}